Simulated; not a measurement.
{"material": "amorphous SiO₂/largely crystalline HfO₂ with an oxide layer of 50% Dy and 50% W", "family": "dipole layers between amorphous silica and largely crystalline hafnia", "design": {"dopant": "Dy", "codopant": "W", "share": 50}, "added_cations_1e14_per_cm2": {"Dy": 3.63, "W": 3.63}, "method": "Learned potentials made this structure. NEP89 quenched the two films, and PET-MAD relaxed them, and then, with every mass set to 25 u, melted the middle of the stack at 5000 K, held it at 3200 K for 4.5 ps, cooled it to 1400 K in 9 ps and then to 100 K, and relaxed it. r²SCAN in our DFT code at 500 eV (PAW, Γ point, dipole correction) then relaxed it for up to 12 steps, towards 0.12 eV/Å. Atoms tagged 0 stayed where the potentials put them, and those tagged 2 moved as one body. The undoped stacks' and crystalline oxides' values were calculated beforehand in our DFT code, with the same PAW files. A threshold shift is the vacuum step of a blank, which is the same stack with a layer of HfO₂, less this stack's. The learned potential is poor for open 4f shells, so it melted Y in place of Dy, and only the DFT relaxation tells the two apart. There Dy is trivalent, with its 4f electrons held in the core, so their levels are left out of the gap.", "check_against_measurements": "This method missed its check: for six elements, differences between mean shifts were 0.32 V off, where 0.25 was allowed and predicting no change gives 0.44. That supports a large change's direction, and not its size. The other quantities are unchecked. Measured with Dy alone, in other stacks: about −0.25 V from a 1 nm cap, of which an unknown share reached the interface (Van Elshocht et al., Journal of Vacuum Science and Technology B 27, 209, 2009). No measured shift was compared for W.", "limits": "There is no silicon channel, gate metal or fixed charge, and the layer was put at the interface by hand. The potentials have no explicit long-range electrostatics. PET-MAD's energies favour large dipoles more than r²SCAN's do, so it probably exaggerates differences between layers. The slab's free faces can set its gap. The melt's height is fixed by an assumed volume for each oxide, which the added thickness mostly repeats.", "note": "This is one small glass. Its step scatters from glass to glass by 0.6 to 1.2 V, depending on the layer, so only the mean of many is a prediction. A state's shares are as our DFT code divides it among the atoms, and another division would give other shares.", "caution": "Some of these results are doubtful; see the notes after them.", "zero_of_the_shifts": "The blank only adds HfO₂ to HfO₂, which should shift nothing, yet its vacuum step lies 0.26 ± 0.05 V from that of the stack with no layer, for an unknown cause. So the zero of these shifts is unsure by about that much, and those from the blank were mostly more negative than the measured ones.", "threshold_shift_of_all_cells_V": {"mean": -0.297, "standard_error": 0.073, "cells": 128, "mean_from_the_stack_with_no_layer": -0.032}, "r2SCAN": {"vacuum_step_hafnia_less_silica_eV": -1.113, "slab_gap_eV": 3.775, "highest_filled_state_shares": {"O": 0.95, "Si": 0.0, "Hf": 0.05, "W": 0.0, "Dy": 0.0}, "lowest_empty_state_shares": {"O": 0.41, "Si": 0.0, "Hf": 0.03, "W": 0.51, "Dy": 0.05}, "threshold_shift_V": -0.886, "largest_force_left_eV_per_angstrom": 0.1, "dopants": {"Dy": {"effective_coordination_number": 5.44, "oxygen_bond_angstrom": 2.264, "share_of_its_oxygens_on_Si": 0.11, "share_of_its_oxygens_on_Hf": 0.39}, "W": {"effective_coordination_number": 3.96, "oxygen_bond_angstrom": 1.789, "share_of_its_oxygens_on_Si": 0.0, "share_of_its_oxygens_on_Hf": 0.38}}, "Si_O_Si_bridges": 47, "oxygens_on_one_Si": 2, "O_O_bonds": 0}, "HSE06_on_that_structure": {"vacuum_step_hafnia_less_silica_eV": -1.179, "slab_gap_eV": 4.912}, "structure_from_the_learned_potentials": {"cell_angstrom": [10.5, 10.5, 30.0], "elements": "O O O O Si O O Si O O O Si O O Si O O Si O O O O O O O O O O Si O Si O Si O O Si O Si O O O O Si O Si O O Si O O Si Si Si O O Si O O O O O Si Si O Si Si O Si Si Si O O O O O O O O O O O Hf Hf O Hf Hf O O O O O O O O O O O O O Hf O Hf O Hf O O O Hf O O O O Hf O O O O O Hf O Hf O Hf Hf Hf Hf Hf Hf Hf Hf O O O Hf Hf O O Hf O O O Hf O Hf W W Dy O O O O O Dy W O O W O O O O O O O O Dy O O Dy O", "tags": "10111101010011110011001101001001100010001001010101010111000000010100100111211111222121211122212122222212121112221111221211211111212212222222111211111111111111111111111111", "positions_angstrom": [[1.321, 1.91, 9.915], [8.316, 8.392, 5.418], [4.866, 3.963, 11.66], [1.322, 0.337, 12.022], [1.462, 1.89, 11.548], [10.479, 6.432, 12.715], [6.318, 6.711, 5.24], [4.447, 2.387, 11.551], [1.421, 1.264, 5.494], [6.601, 0.552, 10.103], [6.534, 1.057, 5.919], [5.37, 5.598, 5.932], [4.451, 9.481, 10.346], [4.197, 5.062, 9.543], [8.502, 8.844, 11.466], [0.204, 2.798, 12.032], [9.181, 1.003, 5.56], [1.27, 0.757, 8.791], [7.673, 10.034, 12.201], [8.196, 2.039, 11.66], [0.269, 9.429, 5.695], [5.67, 9.144, 5.727], [8.223, 7.353, 12.136], [3.327, 7.478, 9.08], [2.613, 5.385, 7.535], [8.726, 4.613, 12.09], [7.86, 4.992, 8.096], [8.038, 2.604, 7.277], [3.987, 5.261, 11.144], [3.978, 0.631, 5.695], [2.709, 4.539, 6.151], [9.393, 6.152, 10.086], [3.674, 8.072, 10.556], [3.137, 3.019, 6.448], [5.168, 0.045, 7.992], [8.206, 8.943, 8.319], [1.183, 9.838, 9.58], [0.126, 0.5, 6.077], [1.202, 4.577, 5.558], [2.591, 0.856, 7.864], [2.915, 2.329, 12.116], [9.595, 8.329, 7.74], [6.825, 8.054, 6.001], [4.469, 6.89, 11.387], [2.78, 1.459, 6.363], [4.315, 1.653, 10.072], [8.992, 4.563, 5.756], [9.262, 6.101, 11.709], [10.44, 6.802, 5.766], [5.646, 1.529, 12.3], [10.389, 5.257, 6.239], [1.088, 9.498, 11.162], [3.793, 6.082, 8.375], [10.121, 8.981, 11.588], [9.367, 3.576, 9.815], [7.02, 0.936, 11.624], [3.939, 5.173, 5.263], [8.042, 10.459, 7.753], [7.034, 8.044, 7.63], [0.086, 0.824, 7.69], [4.993, 6.322, 7.332], [9.786, 8.22, 6.125], [7.77, 4.099, 6.746], [8.129, 8.824, 9.905], [9.235, 4.966, 8.966], [5.087, 0.296, 9.578], [6.305, 4.276, 6.088], [5.329, 0.082, 6.369], [9.254, 3.226, 11.407], [7.97, 1.132, 6.642], [10.423, 5.112, 7.874], [2.268, 8.366, 11.441], [4.634, 5.323, 19.197], [9.931, 3.528, 21.046], [5.761, 7.052, 24.706], [1.946, 7.03, 20.837], [4.666, 3.55, 21.069], [7.176, 3.586, 20.834], [4.656, 0.029, 21.063], [4.68, 8.741, 19.168], [8.524, 1.8, 22.944], [1.804, 8.797, 24.332], [4.39, 0.048, 23.233], [4.655, 1.789, 19.178], [9.638, 3.55, 23.233], [6.044, 5.31, 20.631], [5.802, 5.295, 22.75], [9.91, 7.026, 21.084], [7.059, 1.077, 15.093], [7.19, 7.021, 20.858], [8.203, 7.046, 24.758], [2.951, 0.048, 24.757], [3.275, 5.298, 22.945], [3.761, 3.628, 17.188], [0.51, 7.05, 24.704], [1.982, 3.484, 20.714], [5.761, 3.548, 24.708], [0.554, 8.796, 22.747], [2.952, 3.548, 24.76], [1.803, 5.298, 24.332], [8.203, 0.047, 24.756], [7.056, 8.797, 24.334], [2.185, 8.842, 19.079], [1.804, 1.796, 24.332], [9.974, 8.744, 19.143], [0.552, 5.298, 22.746], [9.917, 0.074, 21.028], [0.83, 8.814, 20.623], [4.657, 7.042, 21.105], [3.274, 1.799, 22.944], [8.526, 8.797, 22.943], [8.523, 5.299, 22.942], [8.649, 7.114, 19.422], [7.514, 1.76, 19.177], [2.137, 5.315, 18.971], [10.039, 1.826, 19.011], [8.202, 3.549, 24.76], [5.802, 1.79, 22.75], [3.406, 7.067, 19.404], [0.551, 1.789, 22.748], [3.508, 3.545, 19.32], [7.17, 0.008, 20.894], [7.054, 1.796, 24.334], [6.05, 8.777, 20.631], [3.454, 0.011, 19.346], [0.838, 5.261, 20.651], [0.846, 1.774, 20.582], [8.615, 3.483, 19.393], [4.389, 3.549, 23.236], [6.059, 1.775, 20.641], [2.952, 7.048, 24.758], [5.802, 8.796, 22.75], [1.98, 0.093, 20.832], [9.64, 0.049, 23.231], [7.055, 5.298, 24.334], [3.274, 8.798, 22.943], [0.511, 3.55, 24.702], [4.39, 7.05, 23.233], [5.762, 0.049, 24.706], [0.511, 0.048, 24.704], [10.028, 5.337, 19.11], [8.598, 10.487, 19.402], [8.611, 9.138, 14.754], [9.64, 7.049, 23.231], [7.726, 5.207, 16.77], [2.598, 3.515, 15.866], [0.741, 5.968, 17.31], [8.878, 0.182, 17.283], [7.488, 5.33, 18.979], [2.125, 1.65, 18.771], [0.992, 3.824, 16.653], [2.534, 5.286, 11.767], [9.292, 7.116, 14.59], [8.524, 0.284, 15.492], [2.938, 8.451, 14.673], [0.747, 6.769, 15.3], [2.553, 8.814, 16.37], [2.351, 1.825, 15.456], [8.44, 3.61, 17.279], [3.617, 10.035, 17.073], [7.467, 8.784, 19.076], [2.745, 7.191, 17.238], [8.866, 6.717, 17.161], [2.866, 4.721, 14.584], [6.027, 5.371, 16.68], [2.065, 6.551, 13.458], [9.914, 1.318, 15.079], [8.194, 5.314, 15.035], [0.579, 1.312, 17.044], [0.967, 9.625, 16.477]]}, "structure_after_r2SCAN": {"cell_angstrom": [10.5, 10.5, 30.0], "elements": "O O O O Si O O Si O O O Si O O Si O O Si O O O O O O O O O O Si O Si O Si O O Si O Si O O O O Si O Si O O Si O O Si Si Si O O Si O O O O O Si Si O Si Si O Si Si Si O O O O O O O O O O O Hf Hf O Hf Hf O O O O O O O O O O O O O Hf O Hf O Hf O O O Hf O O O O Hf O O O O O Hf O Hf O Hf Hf Hf Hf Hf Hf Hf Hf O O O Hf Hf O O Hf O O O Hf O Hf W W Dy O O O O O Dy W O O W O O O O O O O O Dy O O Dy O", "tags": "10111101010011110011001101001001100010001001010101010111000000010100100111211111222121211122212122222212121112221111221211211111212212222222111211111111111111111111111111", "positions_angstrom": [[1.316, 1.916, 9.909], [8.316, 8.392, 5.418], [4.867, 3.965, 11.65], [1.302, 0.352, 12.01], [1.451, 1.905, 11.541], [10.452, 6.4, 12.69], [6.318, 6.711, 5.24], [4.443, 2.392, 11.535], [1.421, 1.264, 5.494], [6.589, 0.552, 10.092], [6.534, 1.057, 5.919], [5.37, 5.598, 5.932], [4.43, 9.485, 10.342], [4.246, 5.059, 9.518], [8.492, 8.845, 11.47], [0.193, 2.817, 12.025], [9.181, 1.003, 5.56], [1.27, 0.757, 8.791], [7.66, 10.046, 12.188], [8.19, 2.039, 11.634], [0.269, 9.429, 5.695], [5.67, 9.144, 5.727], [8.198, 7.347, 12.109], [3.318, 7.469, 9.083], [2.613, 5.385, 7.535], [8.683, 4.616, 12.053], [7.86, 4.992, 8.096], [8.038, 2.604, 7.277], [3.993, 5.253, 11.107], [3.978, 0.631, 5.695], [2.709, 4.539, 6.151], [9.388, 6.158, 10.069], [3.657, 8.072, 10.556], [3.137, 3.019, 6.448], [5.168, 0.045, 7.992], [8.206, 8.943, 8.319], [1.174, 9.842, 9.581], [0.126, 0.5, 6.077], [1.202, 4.577, 5.558], [2.591, 0.856, 7.864], [2.912, 2.33, 12.101], [9.595, 8.329, 7.74], [6.825, 8.054, 6.001], [4.446, 6.883, 11.386], [2.78, 1.459, 6.363], [4.31, 1.663, 10.056], [8.992, 4.563, 5.756], [9.231, 6.101, 11.684], [10.44, 6.802, 5.766], [5.638, 1.534, 12.286], [10.389, 5.257, 6.239], [1.078, 9.502, 11.163], [3.793, 6.082, 8.375], [10.11, 8.987, 11.585], [9.366, 3.572, 9.802], [7.01, 0.942, 11.608], [3.939, 5.173, 5.263], [8.042, 10.459, 7.753], [7.034, 8.044, 7.63], [0.086, 0.824, 7.69], [4.993, 6.322, 7.332], [9.786, 8.22, 6.125], [7.77, 4.099, 6.746], [8.125, 8.828, 9.905], [9.235, 4.966, 8.966], [5.075, 0.297, 9.576], [6.305, 4.276, 6.088], [5.329, 0.082, 6.369], [9.241, 3.233, 11.392], [7.97, 1.132, 6.642], [10.423, 5.112, 7.874], [2.254, 8.368, 11.434], [4.661, 5.002, 18.993], [9.968, 3.212, 20.842], [5.809, 6.725, 24.502], [1.981, 6.72, 20.619], [4.703, 3.228, 20.86], [7.212, 3.277, 20.634], [4.699, -0.295, 20.854], [4.699, 8.415, 18.974], [8.572, 1.473, 22.74], [1.852, 8.47, 24.128], [4.438, -0.278, 23.029], [4.682, 1.472, 18.98], [9.686, 3.224, 23.029], [6.071, 4.99, 20.426], [5.85, 4.968, 22.546], [9.95, 6.7, 20.877], [6.941, 0.87, 15.04], [7.225, 6.697, 20.659], [8.251, 6.72, 24.554], [2.999, -0.279, 24.553], [3.323, 4.972, 22.741], [3.765, 3.322, 16.984], [0.558, 6.723, 24.5], [2.021, 3.168, 20.53], [5.809, 3.221, 24.504], [0.601, 8.47, 22.543], [3.0, 3.221, 24.556], [1.851, 4.971, 24.128], [8.25, -0.279, 24.552], [7.104, 8.47, 24.13], [2.197, 8.541, 18.847], [1.852, 1.469, 24.128], [9.998, 8.417, 18.939], [0.6, 4.972, 22.542], [9.962, -0.245, 20.817], [0.861, 8.501, 20.412], [4.696, 6.716, 20.899], [3.322, 1.472, 22.74], [8.574, 8.47, 22.739], [8.571, 4.972, 22.738], [8.673, 6.8, 19.23], [7.541, 1.44, 18.994], [2.162, 4.984, 18.783], [10.064, 1.535, 18.816], [8.25, 3.223, 24.556], [5.85, 1.463, 22.546], [3.444, 6.742, 19.203], [0.599, 1.462, 22.544], [3.53, 3.22, 19.124], [7.209, -0.313, 20.707], [7.102, 1.469, 24.13], [6.079, 8.458, 20.431], [3.485, -0.295, 19.146], [0.866, 4.941, 20.458], [0.885, 1.461, 20.384], [8.641, 3.161, 19.201], [4.437, 3.222, 23.032], [6.088, 1.458, 20.442], [3.0, 6.721, 24.554], [5.85, 8.469, 22.546], [2.022, -0.222, 20.628], [9.688, -0.278, 23.027], [7.102, 4.971, 24.13], [3.322, 8.471, 22.739], [0.559, 3.223, 24.498], [4.438, 6.723, 23.029], [5.81, -0.278, 24.502], [0.558, -0.278, 24.5], [10.043, 5.017, 18.914], [8.619, 10.167, 19.22], [8.565, 8.996, 14.582], [9.688, 6.722, 23.027], [7.75, 4.877, 16.598], [2.614, 3.262, 15.649], [0.781, 5.674, 17.161], [8.876, -0.076, 17.108], [7.507, 5.014, 18.759], [2.146, 1.361, 18.574], [1.022, 3.561, 16.472], [2.511, 5.247, 11.653], [9.28, 6.975, 14.617], [8.453, 0.123, 15.349], [2.973, 8.24, 14.57], [0.765, 6.667, 15.239], [2.548, 8.56, 16.261], [2.328, 1.589, 15.197], [8.467, 3.27, 17.078], [3.67, 9.749, 16.923], [7.489, 8.472, 18.881], [2.769, 6.892, 17.068], [8.87, 6.439, 16.984], [2.827, 4.563, 14.443], [6.051, 4.989, 16.439], [2.05, 6.441, 13.397], [9.818, 1.184, 14.918], [8.282, 5.064, 14.889], [0.562, 1.102, 16.838], [0.996, 9.453, 16.323]]}, "notes_on_the_results": {"known_limit": "Where our DFT code holds a lanthanide's 4f shell in the core, it uses pslibrary's PAW files with an added f projector. That projector was set by agreement with VASP, so a repeat in VASP isn't wholly independent. "}, "run_times": ["melt and quench of 2 cells with the learned potential PET-MAD, 64 runs (170 atoms): 2,054 to 5,430 s each on 4 vCPUs (AMD EPYC, Intel Xeon).", "r²SCAN relaxation in our DFT code, 128 runs (170 atoms): 115 to 960 s each on 16 vCPUs (AMD EPYC, Intel Xeon).", "HSE06 single point in our DFT code, 4 runs (170 atoms): 704 to 1,156 s each on 16 vCPUs (AMD EPYC, Intel Xeon)."]}